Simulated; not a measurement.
{"formula": "Bi2Mo3O12", "space_group": "P2_1/c", "property": "lattice thermal conductivity", "of": {"temperature_K": 600}, "method": {"name": "the phonons' Boltzmann equation with three-phonon, four-phonon and isotope scattering, and wave-like tunnelling between branches, on forces from r²SCAN", "program": "The DFT code, phono3py 4.13 and FourPhonon 1.3, with our own scripts for the force constants", "known_error": "In our tests near 300 K, some in PBEsol, crystals that were too anharmonic for this method or had imaginary modes came out at 0.3 to 4 times the measured value."}, "notes": ["The crystal is taken as perfectly ordered, and any mixing of its elements on one kind of site, as in a solid solution, would usually lower the conductivity, and greatly if their masses differ widely.", "An element's sites are numbered in the order in which the structure lists them.", "Wavevectors q are in the reciprocal axes of the conventional cell.", "The vibrations are calculated without spin–orbit coupling, which can shift them with such heavy atoms.", "The remaining notes are on the crystal's structure and ground state.", "With spin–orbit coupling a gap in r²SCAN is usually too narrow, so it needn't be nearer the real one than the gap without."], "caution": "Some of these results are doubtful; see the notes after them.", "structure": {"cell": {"a": 7.709, "b": 11.463, "c": 11.951, "beta": 114.61}, "sites": [["Bi", "4e", 0.09, 0.1294, 0.4181], ["Bi", "4e", 0.2634, 0.6329, 0.7562], ["Mo", "4e", 0.0435, 0.6139, 0.4191], ["Mo", "4e", 0.2601, 0.1321, 0.8006], ["Mo", "4e", 0.4241, 0.6501, 0.1073], ["O", "4e", 0.0444, 0.2087, 0.8007], ["O", "4e", 0.0606, 0.0542, 0.2394], ["O", "4e", 0.1276, 0.2108, 0.0783], ["O", "4e", 0.1345, 0.5493, 0.5777], ["O", "4e", 0.1564, 0.0584, 0.6603], ["O", "4e", 0.2219, 0.6962, 0.1489], ["O", "4e", 0.2319, 0.7043, 0.4328], ["O", "4e", 0.2962, 0.5606, 0.9791], ["O", "4e", 0.3035, 0.0289, 0.9111], ["O", "4e", 0.3754, 0.2069, 0.4284], ["O", "4e", 0.4568, 0.0503, 0.2799], ["O", "4e", 0.4881, 0.185, 0.7973]], "relaxed_in": "r²SCAN", "starting_structure": "a calculated one from the Materials Project"}, "values": {"conductivity_W_per_m_K": null}, "ground_state": {"method": "r²SCAN", "program": "dft", "energy_above_hull_meV_per_atom": 0, "magnetic_order": "none"}, "notes_on_the_results": {"notes": ["The conductivity isn't settled, since at 600 K the calculated widths of its phonons are on average 12.7% of their frequencies, and we trust this perturbation theory only up to 8%. The fitted force constants give no imaginary phonon.", "The solution itself came to 0.79 W/(m K), as a mean over directions. That and the figures below may be far off, and count as no values. In our tests, crystals that were too anharmonic mostly came out at 0.4 to 0.9 times their measured conductivities, but CuI at 4 times. The force constants were fitted to the forces in 70 randomly displaced supercells, with Born charges found by perturbation theory with r²SCAN.", "By direction, the solution came to 0.86 W/(m K) along a, 0.80 along b and 0.71 along c.", "The heat capacity is 2.69 MJ/(m³ K). In displacements as large as classical thermal motion's, the cubic forces are 19% of the harmonic ones. The strongest bonds set that figure, which says little of a loosely held atom. Over all the modes, most of which carry little heat, the phonons' widths are on average 12.7% of their frequencies. Four-phonon collisions make 25% of the scattering of those that carry the heat.", "Half of the heat is carried by phonons below 37 cm⁻¹, and nine tenths below 617, in a spectrum that reaches 980. Half is carried by free paths of over 1.6 nm, in modes that hold 0.67% of the heat capacity. Half is carried by phonons that are faster than 1.8 km/s, and half by those that live longer than 1.1 ps. These medians follow whichever modes still carry the heat, so more scattering can raise them.", "By frequency, in steps of 100 cm⁻¹ from zero, the shares of the heat are 68, 5, 3, 4, 2, 7, 5 and 3%, with 3% above 800. By branch, counted from the lowest at each wavevector, the first 6 carry 23, 20, 3, 12, 1 and 2%, and the other 198 together 39%.", "These are the 8 modes with the largest shares of the heat on this mesh of 45 wavevectors, each with its number of equivalent wavevectors, its frequency, speed and lifetime, and their joint share: branch 1 at q = (1/5, 0, 0), ×2, 16 cm⁻¹, 1.9 km/s, 5.9 ps, 4.6%; branch 4 at q = (0, 1/3, 0), ×2, 37 cm⁻¹, 3.2 km/s, 1.6 ps, 4.3%; branch 2 at q = (1/5, 1/3, 0), ×4, 33 cm⁻¹, 2.1 km/s, 2.4 ps, 4.2%; branch 1 at q = (0, 0, 1/3), ×2, 16 cm⁻¹, 1.8 km/s, 4.6 ps, 3.5%; branch 2 at q = (0, 1/3, 1/3), ×4, 30 cm⁻¹, 1.9 km/s, 2.2 ps, 3.2%; branch 2 at q = (0, 1/3, 0), ×2, 22 cm⁻¹, 2.1 km/s, 2.8 ps, 3.1%; branch 4 at q = (1/5, 0, 0), ×2, 41 cm⁻¹, 3.5 km/s, 1.1 ps, 2.9%; branch 1 at q = (1/5, 1/3, 0), ×4, 25 cm⁻¹, 2.0 km/s, 1.8 ps, 2.8%. The modes nearest Γ also stand for the longer waves that the mesh misses, so their shares, and those of the lowest frequencies, depend on the mesh. The four-phonon rates are sampled at random, so the lifetime and share of a mode that is scattered mostly that way can be far off.", "It would be 8% higher without four-phonon scattering, the same with one isotope of each element, and the same by relaxation times, which treat every collision as resisting the flow. Tunnelling between modes gives 81% of it, or 0.64 W/(m K), which is left out of the shares of the heat above. Our own correction for the longest sound waves, which phono3py's mesh samples poorly, gives 4% of the conductivity. In grains of 100 nm, whose walls scatter every phonon, it is 0.78 W/(m K), or 99% as much. That includes 0.64 W/(m K) of tunnelling, which was calculated again with the walls' scattering added to the modes' widths. Of the heat in those grains, tunnelling aside, half is carried below 39 cm⁻¹ and nine tenths below 617, and the lowest three branches carry 45%. With tunnelling, the conductivity within such a grain is 0.86 W/(m K) along a, 0.79 along b and 0.70 along c. Tunnelling isn't calculated again for the mean values without four-phonon scattering and with one isotope of each element, but is held at 0.64 W/(m K).", "By the fitted force constants, the lowest optical mode at Γ is 39 cm⁻¹, moving the atoms mostly along a, with 64% of its kinetic energy on Bi (35% on Bi1 and 29% on Bi2), 21% on Mo (11% on Mo2) and 16% on O; and the lowest mode of the waves that double the cell, at q = (0, 0, 1/2), is 23 cm⁻¹, moving the atoms mostly along a, with 51% of its kinetic energy on Bi (28% on Bi2 and 23% on Bi1), 29% on Mo (11% on Mo3 and 11% on Mo2) and 20% on O. Under 40 cm⁻¹ the fit can be off by tens of cm⁻¹, and can hide a weak instability. A mode can be low because its atoms are heavy, so these shares needn't show which atom is held most loosely.", "At 600 K its phonons are strongly damped. Heat then also shifts their frequencies, which is left out, and can change the value by a third or more.", "A separate calculation of its harmonic spectrum, by frozen waves, found no imaginary mode at its own wavevectors.", "The remaining notes are on the crystal's structure and ground state.", "The ground state's band edges weren't searched for again with spin–orbit coupling, so its gap with that may be too wide.", "Without spin–orbit coupling, a wide gap in r²SCAN of an oxide of Bi is typically within about 10% of the measured edge of absorption."]}, "run_times": {"this_property": ["Drawing of randomly displaced supercells: 13 s on 4 vCPUs (Intel Xeon).", "r²SCAN single point, 60 runs: from 72 s (204 atoms, 1 k-point) to 16 min (340 atoms, 1 k-point) on 4 vCPUs, summing to 3.8 h.", "r²SCAN single point, 4 runs (340 atoms): from 5 s (2 k-points) to 8 s (4 k-points) on one H100 GPU, summing to 24 s.", "r²SCAN single point, 10 runs (340 atoms): from 83 s (2 k-points) to 3.4 min (4 k-points) on 16 vCPUs, summing to 19 min.", "r²SCAN DFPT permittivity and Born charges with their ground state (68 atoms, 20 k-points, further k-points of its own for the field's response): 2.1 min on 16 vCPUs (AMD EPYC).", "phono3py and FourPhonon, phonon Boltzmann transport with three-phonon scattering and randomly sampled four-phonon processes, after a fit of force constants to given forces (68 atoms, 45 three-phonon q-points): 76 min on 32 vCPUs (AMD EPYC).", "Together these used 62 vCPU-hours and 24 s of an H100."]}}